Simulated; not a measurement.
{"fragment": "AlCl3", "formula": "AlCl3", "face": "Ni(111)", "about": "Part of a network of reactions for the thermal atomic layer deposition of Ni on itself. The slab was cut from the crystal at rev-vdW-DF2's lattice (a = 3.497 Å), and is 6.1 Å thick, with its lowest 50% of atoms held. It's a magnet in rev-vdW-DF2, with up to 0.7 μB on an atom, and the learned potentials that proposed its structures take no spin. In rev-vdW-DF2's tests of this slab with Cl, CO and an adatom, a finer k-mesh than the energies' moved an energy of adsorption by up to 0.01 eV (0.8%), a wider cell (where the site was the same) by 0.007 eV (0.4%), and more held layers by 0.01 eV (0.6%), where the percentages are of those energies' mean size. r²SCAN+rVV10 makes the clean slab a stronger magnet than rev-vdW-DF2 does (0.81 μB an atom against 0.65), and can stand apart on it: counted from CH₄ and H₂, it puts a C atom 0.48 eV higher, against at most 0.13 on the pure metals without spin.", "method": "Plane-wave PAW DFT. rev-vdW-DF2 made the structures and vibrations, from starts that learned potentials proposed, and r²SCAN+rVV10, optB88-vdW and RPBE are single points on those structures. optB88-vdW is close kin to rev-vdW-DF2, so their agreement shows little, and RPBE has no dispersion, so it binds large fragments too weakly. A star marks what is adsorbed. Each fragment is alone in its cell on a clean face, where a film that grows is crowded and rough. Energies are electronic, with no zero-point energy unless they say so. The slab is Ni64, with its lowest 32 atoms held, in a cell of 0.85 nm² by 22.5 Å, with a dipole correction. Its k-mesh is 2×2 shifted for structures and 3×3 shifted for energies, which are extrapolated from a Gaussian smearing of 0.2 eV. Each energy had a search for lower electronic states. rev-vdW-DF2's also tested for a magnet, and the other methods have spin only where it found one. Free molecules and solids were relaxed in rev-vdW-DF2 too, in cells and meshes of their own, and each method has one cutoff for them and the slab. Atoms count as bonded within 1.22 times the sum of their covalent radii plus 0.1 Å, and hollows of different stacking aren't told apart. Wavenumbers are with the slab held still, so by the reduced mass the stretch of a bond to one of its atoms is too low, by up to about half where that atom is much the lighter.", "search": "The learned potential PET-MAD relaxed 112 starts, which were made by bringing the free molecule down onto the face, and as that could put its centre on the slab, 48 more that were docked. It then tried 64 changes to the lowest. Another learned potential relaxed 144 more starts. DFT relaxed 6 of the proposed structures.", "known_errors": ["Against 9 binding energies of H, O and small molecules on Ru, Rh and Ir, derived from measurements, the mean absolute error was 0.33 eV (29% of the mean size) in rev-vdW-DF2, 0.49 (43%) in r²SCAN+rVV10, 0.33 (29%) in optB88-vdW and 0.29 (25%) in RPBE. In rev-vdW-DF2, all of them were too strong. RPBE's error is mostly that of NH₃ and two alkanes, which it binds too weakly or not at all. In rev-vdW-DF2, 7 differences between them of over 0.2 eV (0.61 on average) were 25% off, and 100% had the right sign. So rev-vdW-DF2 missed our pass mark (0.2 eV and 25%, with differences under 50% off and 85% right in sign). Trends between faces are barely tested. No measured case had a halogen, a precursor or a large ligand, or was on Mo or a compound.", "In all 26 whole reactions that were checked against tabulated enthalpies (of metal halides, carbonyls and RuO₄), all four methods put the way from the gaseous precursor to the film too far uphill, by a mean 1.6 to 1.9 eV a molecule (47% to 57% of the mean size). Their spread doesn't show this error, and how it's shared among the steps is unknown.", "A random 75 early fragments were searched again, about three times as hard and from another seed. In rev-vdW-DF2 that found a state over 0.1 eV lower (3% of a mean formation energy) in 6 of them, by at most 0.8 eV. The larger ones among them had had about 50 to 65 starts on PET-MAD, where later ones have 112."], "first_starts_that_became_something_else_on_PET-MAD": {"AlCl2* + Cl*": 62, "AlCl* + 2 Cl*": 12}, "adsorption_energy_eV": {"reaction": "AlCl3(g) → AlCl3*", "rev-vdW-DF2": -1.83, "r²SCAN+rVV10": -2.25, "optB88-vdW": -1.85, "RPBE": -0.68, "range": "1.57 eV, 95% of their mean size (0.42 eV without RPBE)", "signs": "agree"}, "formation_energy_eV": {"reaction": "Al(solid) + 3 HCl(g) → AlCl3* + 1.5 H2(g)", "rev-vdW-DF2": -4.83, "r²SCAN+rVV10": -5.37, "optB88-vdW": -5.13, "RPBE": -3.57, "range": "1.80 eV, 38% of their mean size (0.54 eV without RPBE)", "signs": "agree"}, "desorption": {"about": "Whole, by detailed balance with an ideal gas, assuming that every collision sticks with no barrier, on 15 sites a nm². It may react sooner. The adsorbate's atoms vibrate harmonically on a rigid slab, with imaginary modes and those under 50 cm⁻¹ raised to that, which understates the entropy of what is loosely bound.", "°C": [200, 300, 400], "rev-vdW-DF2_zero_point_change_on_adsorbing_eV": 0.01, "free_energy_of_adsorption_at_10_Pa_eV": {"rev-vdW-DF2": [-0.6, -0.36, -0.12], "r²SCAN+rVV10": [-1.03, -0.78, -0.55], "optB88-vdW": [-0.63, -0.38, -0.15], "RPBE": [0.55, 0.79, 1.03]}, "log10_rate_constant_per_s": {"rev-vdW-DF2": [-2.6, 0.6, 2.8], "r²SCAN+rVV10": [-7.1, -3.1, -0.3], "optB88-vdW": [-2.8, 0.4, 2.7], "RPBE": [9.7, 10.7, 11.4], "range": [16.8, 13.8, 11.7], "range_without_RPBE": [4.5, 3.7, 3.1]}}, "in_rev-vdW-DF2": {"bonded": "Al to 3 Ni; Cl to 1 Ni (×2)", "bonds_to_the_slab_Å": {"Al1–Ni(s)": [2.35, 2.65, 2.66], "Cl2–Ni(s)": [2.34], "Cl3–Ni(s)": [2.35]}, "own_bonds_Å": {"Al1–Cl2": 2.25, "Al1–Cl3": 2.26, "Al1–Cl4": 2.12}, "bader_charge_e": 0.09, "bader_charges_e": {"Al1": 2.22, "Cl2": -0.67, "Cl3": -0.67, "Cl4": -0.78}, "work_function_eV": {"clean": 5.33, "with_it": 5.77}, "d_band_centre_of_the_bonded_atoms_when_clean_eV": -1.46, "moment_of_the_cell_μB": {"clean": 41.45, "with_it": 40.99}, "largest_move_of_a_slab_atom_Å": 0.12, "wavenumbers_cm-1": "20 38 39 59 112 116 149 162 226 327 358 512", "poses_and_their_eV_above_it_on_the_structures_mesh": [["Al to 3 Ni; Cl to 1 Ni (×2)", 0.0], ["Al to 1 Ni; Cl to 1 Ni (×3)", 0.06]], "structure_Å": "Al1 0.00 0.00 2.11; Cl2 0.33 2.21 2.41; Cl3 2.09 -0.80 2.40; Cl4 -1.31 -0.77 3.58; Ni(s) 1.68 -0.48 0.11; Ni(s) 0.41 1.72 0.12; Ni(s) -0.84 -0.47 -0.04"}, "doubts": ["Some of these results are doubtful; see the notes after them."], "notes_on_the_results": {"doubts": ["In DFT 2 of its 6 starts didn't stay whole, and the lowest of those became AlCl2* + Cl*, so this minimum may be a high and short-lived one, whose energy is no guide to how strongly the face binds it."]}, "run_times": ["a search for a fragment's poses with the learned potential PET-MAD (68 atoms): 1,200 s on 16 vCPUs (Intel Xeon).", "relaxations with a learned potential, and not DFT (68 atoms): 23 s on one shared H100.", "rev-vdW-DF2 relaxation of a slab, 7 runs (64 to 68 atoms): 78 to 339 s each on 16 vCPUs (AMD EPYC, Intel Xeon).", "rev-vdW-DF2 single point on a slab, with a search for lower electronic states, 4 runs (64 to 68 atoms): 145 to 515 s each on 16 vCPUs (AMD EPYC, Intel Xeon).", "r²SCAN+rVV10 single point on a slab, with a search for lower electronic states, 2 runs (64 to 68 atoms): 514 to 550 s each on 16 vCPUs (AMD EPYC, Intel Xeon).", "optB88-vdW single point on a slab, with a search for lower electronic states, 2 runs (64 to 68 atoms): 158 to 311 s each on 16 vCPUs (AMD EPYC, Intel Xeon).", "RPBE single point on a slab, with a search for lower electronic states, 2 runs (64 to 68 atoms): 167 to 316 s each on 16 vCPUs (AMD EPYC, Intel Xeon).", "rev-vdW-DF2 force constants of an adsorbate by finite differences in the DFT code (68 atoms): 1,359 s on 16 vCPUs (Intel Xeon)."]}